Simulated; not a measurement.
{"formula": "Ba2Pt3O8", "space_group": "C2/m", "property": "Bader charges", "method": {"name": "r²SCAN, with Bader's analysis of the density", "program": "our DFT code", "known_error": "In our tests on over 100 crystals, our DFT code's and VASP's mean charges of an element differed by 0.01 e in the median, and by about 0.3 e at most, in perchlorates, where our DFT code's match a calculation with all the electrons."}, "notes": ["Sites are numbered by element in the order of the structure's list, and are given only where an element's atoms differ by 0.05 e or more.", "A Bader charge is not an oxidation state: in a salt it's usually smaller, and in an alloy it also counts how the atoms share the space.", "Our own script averages the atoms' charges, and gives any maximum of the density on a bond between two like atoms of a non-metal or metalloid to those atoms.", "The values leave out spin–orbit coupling.", "The remaining notes are on the crystal's structure and ground state.", "In our tests on compounds of Rh, Ir, Pd, Pt or Au with oxygen or a halogen, the gap in r²SCAN was typically 30 to 50% narrower than HSE06's, which may itself be too wide."], "caution": "The crystal's structure or ground state is in some doubt; see the notes after the results.", "structure": {"cell": {"a": 12.284, "b": 6.353, "c": 5.442, "beta": 109.95}, "sites": [["Ba", "4i", 0.2812, 0, 0.8282], ["Pt", "2a", 0, 0, 0], ["Pt", "4h", 0, 0.2519, 0.5], ["O", "4i", 0.0845, 0, 0.3973], ["O", "4i", 0.4086, 0, 0.5499], ["O", "8j", 0.0927, 0.2213, 0.8863]], "relaxed_in": "r²SCAN", "starting_structure": "a calculated one from the Alexandria database"}, "values": {"mean_charges_e": {"Ba": 1.62, "Pt": 1.56, "O": -0.99}, "charges_of_unlike_sites_e": {"O1": -0.94, "O2": -0.96, "O3": -1.03}, "mean_basin_volumes_Å3": {"Ba": 26.0, "Pt": 13.5, "O": 13.4}}, "ground_state": {"method": "r²SCAN", "program": "our DFT code", "energy_above_hull_meV_per_atom": 36, "magnetic_order": "none"}, "notes_on_the_results": {"notes": ["The remaining notes are on the crystal's structure and ground state.", "Learned potentials relaxed some other structures of this formula and put them higher, and DFT didn't calculate them, so one may still be lower."]}, "run_times": {"this_property": ["Our DFT code, r²SCAN single point with Bader charges (13 atoms, 192 k-points): 26 s on 4 vCPUs (AMD EPYC)."]}}